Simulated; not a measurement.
{"formula": "GdTmH2Cl4", "space_group": "P-6m2", "property": "band gap", "method": {"name": "HSE06, without phonons or spin–orbit coupling", "program": "our DFT code"}, "notes": ["Whether the gap is direct is judged in the zone of the magnetic cell, which is twice as large as the crystal's primitive cell and folds its bands.", "Real 4f levels can lie within the gap, and absorb light below it.", "HSE06 with spin–orbit coupling isn't set up here for magnets.", "The remaining notes are on the crystal's structure and ground state.", "Tm is calculated as trivalent, with its 4f electrons held in the core, so their moment and levels are left out. Its PAW file is pslibrary's, regenerated with an added f projector that was set by agreement with VASP.", "Tm's empty 4f level may really lie below the conduction band, and narrow the gap.", "r²SCAN+rVV10 can choose the wrong magnetic order, or give one to a crystal that really has none."], "structure": {"cell": {"a": 3.712, "c": 12.933}, "sites": [["Gd", "1a", 0, 0, 0], ["Tm", "1b", 0, 0, 0.5], ["H", "1c", "1/3", "2/3", 0], ["H", "1f", "2/3", "1/3", 0.5], ["Cl", "2h", "1/3", "2/3", 0.3675], ["Cl", "2i", "2/3", "1/3", 0.1379]], "relaxed_in": "r²SCAN+rVV10", "starting_structure": "a calculated one from the Open Quantum Materials Database"}, "values": {"band_gap_eV": 5.31, "gap_type": "direct", "least_direct_gap_eV": 5.31, "band_gap_with_spin_orbit_eV": null}, "ground_state": {"method": "r²SCAN+rVV10", "program": "our DFT code", "energy_above_hull_meV_per_atom": 6, "band_gap_eV": 3.73, "magnetic_order_without_the_4f_moments_of_Tm": "antiferromagnetic"}, "notes_on_the_results": {"on_the_method": {"known_error": "In our tests on ten ionic halides to which it gave 4 to 6 eV, HSE06 was 1.1 to 2.6 eV narrower than the measured band gap."}}, "run_times": {"this_property": ["Our DFT code, HSE06 single point with band energies (16 atoms, 15 k-points, bands at 6 k-points, spin-polarised): 3.8 min on 16 vCPUs (Intel Xeon)."]}}